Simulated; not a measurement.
{"film": "amorphous In–Ga–Zn oxide (In:Ga:Zn = 1:4:1)", "defect": "one H in an oxygen vacancy", "method": "Plane-wave PAW DFT in VASP 6.6.1, with the potentials In_d, Ga_d_GW, Zn, O and H, at 450 eV, in a periodic amorphous cell of about 72 metal atoms, made self-consistent at the one k-point (¼, ¼, ¼). Each run begins with a rough one in PBEsol, which in a charged cell gives a BRMIX warning, as it starts from neutral atoms. Every run is a single point at a structure that r²SCAN relaxed in our DFT code, in a cell that a learned potential had quenched. A defect's structure is a minimum from a search about one site. It needn't be the lowest there, nor its charge the stable one. The cell has one defect for about 100 O, and a uniform background cancels any charge. Its O are matched to the perfect film's by the least movement, which also names any vacant site, and a distance from the defect is from the nearest of that site and its H. r²SCAN and LAK are meta-GGAs, and HSE06 is a screened hybrid. A quadrupole coupling, as NMR sees it, is C_Q = eQV_zz/h, where V_zz is the largest principal value in size of the electric field gradient at the nucleus, with the atoms at rest and no spin. η is that tensor's asymmetry, from 0 to 1, and near 1 the sign of C_Q means little. Q is 2.85783 for ²H, −25.58 for ¹⁷O, 772 for ¹¹⁵In, 107 for ⁷¹Ga and 122 for ⁶⁷Zn, in mb (Pyykkö, Mol. Phys. 116, 1328, 2018), the last good to 8%. The cores are frozen, so their polarisation is left out. The atoms described are any H, any hydroxyl's O, the nearest metal to any H on metal and, where electrons are trapped, the nearby metal or pair of metals whose spheres gain most s electrons in r²SCAN. Beside an H, those must also match the metals that hold the electrons in our DFT code. If that leaves no O or no metal, the most changed one is added, which is that within 4 Å whose 1s level the defect moves most, up or down. In, Ga and Zn count as bonded to O within 2.65, 2.35 and 2.5 Å, and to H within 2.45, 2.2 and 2.25, and H to O within 1.3.", "film's_making": "The film is modelled by 8 cubic, periodic and stoichiometric cells of 174 atoms, with no surface and no hydrogen of their own. A learned potential cooled each from a melt, at 10 K/ps from 1,900 to 700 K, at no pressure. r²SCAN relaxed the cells to zero pressure, though a cube keeps a shear stress of about 1 GPa, and aged them: it put a vacancy (neutral, and +2) or a proton at each O, or a hydride beside each metal atom, relaxed, undid that and relaxed again, and kept any form that was over 0.04 eV lower with no O–O or metal–metal bond. A wider search can still find lower ones. A sputtered or ALD film isn't made so, and its structure may differ.", "known_errors": "Against PySCF's r²SCAN with all electrons in 11 small molecules, the gradients at In, Ga and Zn were on average 10 to 12% too small with the usual potentials, and 2 to 4% with semicore ones, which free the next s and p shells. With either they were about 4% too small at O, and 3% too large at H. In four cells of amorphous InGaZnO₄, semicore potentials raised In's by 10%, Ga's by 9% and Zn's by 4%. No value here is corrected for that. In five defects' cells with the usual potentials, a cutoff of 600 eV or four k-points moved an element's in r²SCAN by under 1% on average. No larger cell was tried, and no second code has repeated a film.", "lab_check": "Against seven measured couplings of Zn, Ga and O in crystalline oxides and hydroxides, r²SCAN's median miss was 20%, which misses our bar of 15%, LAK's 20% and HSE06's 18%. r²SCAN's were 20 to 26% too small at three Ga, 43% at the one Zn, and up to 17% too large at three O. With semicore potentials, which we tried afterwards, its median miss was 18%. We found none at In or H, or in a film.", "series": "Quadrupole couplings: single H atoms in oxygen vacancies in amorphous In–Ga–Zn oxide (In:Ga:Zn = 1:4:1)", "cell": {"name": "cell 2, site 75", "atoms_with_no_defect": "In12 Ga48 Zn12 O102", "side_Å": 12.82, "film's_density_g/cm³": 5.53}, "charge": "−1", "hydrogen_is": "H on metal", "metals_about_the_vacant_site_in_the_perfect_film": "InGa2", "atoms_within_4_Å_of_the_defect_or_described_below,_by_their_numbers_in_this_cell,_xyz_in_Å": "the vacant site: -0.95 0.59 -1.31; H 173: 0.00 0.00 0.00; Ga 27: -2.14 -0.11 -1.06; Ga 46: 0.95 -0.20 -1.22; In 11: -1.00 1.72 -2.79; O 146: 0.98 0.72 -2.88; Zn 65: 0.34 -1.39 2.05; O 143: 0.30 0.53 2.49; O 88: -1.96 -1.70 -0.11; O 112: -3.14 1.02 0.07; O 126: 2.31 1.04 -0.75; O 148: 0.42 -1.94 -1.82; O 119: 1.00 -2.49 0.63; O 114: 0.20 3.10 -1.75; O 101: -3.69 -0.18 -2.27; Ga 37: -0.58 -2.95 -0.38; In 6: -4.07 1.87 -1.62; Ga 55: 1.94 2.43 -2.02; O 83: 3.01 -0.01 1.83; O 124: -2.96 3.05 -2.96; O 121: -1.45 -1.31 3.01; O 98: -2.34 1.12 -4.68; Ga 54: -3.34 -0.33 -4.04; Ga 13: 1.98 0.87 3.08; Ga 56: -1.27 0.48 3.52; Ga 15: 3.78 0.47 0.18; O 73: 3.65 -1.29 -0.55; Ga 29: 2.84 -2.69 0.32; O 96: -2.13 3.83 0.70", "about_this_form": ["Its H is bonded as at charge +1, and metals nearby trap the two further electrons. Except in Ga-rich films with no In, such forms nearly always lie over their site's form at +1 in HSE06, even with the Fermi level at the conduction edge."], "nuclei": [{"nucleus": "²H of atom 173", "is": "an H on metal", "neighbours_(and_how_many_O_each_metal_has)": "Ga at 1.56 Å (3 O); nearest O at 2.56 and 2.59 Å", "C_Q_MHz": {"r²SCAN": 0.074, "LAK": 0.077, "HSE06": 0.075}, "η": {"r²SCAN": 0.07, "LAK": 0.06, "HSE06": 0.08}}, {"nucleus": "¹⁷O of atom 126", "is": "the most changed O within 4 Å", "neighbours_(and_how_many_O_each_metal_has)": "Ga at 1.83 Å (5 O), Ga at 1.90 Å (3 O), Ga at 1.92 Å (5 O)", "from_the_defect_Å": 2.64, "in_the_perfect_film": "Ga at 1.85 Å (4 O), Ga at 1.86 Å (4 O), Ga at 1.97 Å (5 O)", "moved_from_there_Å": 0.34, "in_the_perfect_film_in_r²SCAN": {"C_Q_MHz": 5.55, "η": 0.51}, "C_Q_MHz": {"r²SCAN": 5.34, "LAK": 4.98, "HSE06": 5.55}, "η": {"r²SCAN": 0.3, "LAK": 0.3, "HSE06": 0.31}}, {"nucleus": "⁷¹Ga of atom 46", "is": "the nearest metal to an H on metal", "neighbours": "O at 1.90, 1.90 and 1.91 Å; H at 1.56 Å; nearest metal Ga at 2.92 Å", "from_the_defect_Å": 1.56, "in_the_perfect_film": "O at 1.84, 1.84, 1.86 and 1.89 Å; nearest metal Ga at 2.92 Å", "moved_from_there_Å": 0.45, "in_the_perfect_film_in_r²SCAN": {"C_Q_MHz": -17.6, "η": 0.84}, "C_Q_MHz": {"r²SCAN": 38.8, "LAK": 38.9, "HSE06": 39.6}, "η": {"r²SCAN": 0.56, "LAK": 0.56, "HSE06": 0.55}}, {"nucleus": "¹¹⁵In of atom 11", "is": "a metal with a share of the trapped electrons", "neighbours": "O at 2.11, 2.22, 2.22, 2.37 and 2.39 Å; nearest metal Ga at 2.77 Å", "from_the_defect_Å": 1.86, "in_the_perfect_film": "O at 2.08, 2.13, 2.15, 2.21, 2.21 and 2.25 Å; nearest metal Ga at 2.82 Å", "moved_from_there_Å": 0.31, "s_electrons_gained_in_r²SCAN": 0.12, "in_the_perfect_film_in_r²SCAN": {"C_Q_MHz": 154, "η": 0.87}, "C_Q_MHz": {"r²SCAN": -263, "LAK": -275, "HSE06": -284}, "η": {"r²SCAN": 0.75, "LAK": 0.7, "HSE06": 0.74}}, {"nucleus": "⁷¹Ga of atom 27", "is": "a metal with a share of the trapped electrons", "neighbours": "O at 1.86, 1.89 and 1.97 Å; nearest metal In at 2.77 Å", "from_the_defect_Å": 1.41, "in_the_perfect_film": "O at 1.79, 1.83, 1.83 and 1.87 Å; nearest metal In at 2.89 Å", "moved_from_there_Å": 0.47, "s_electrons_gained_in_r²SCAN": 0.08, "in_the_perfect_film_in_r²SCAN": {"C_Q_MHz": -15.3, "η": 0.91}, "C_Q_MHz": {"r²SCAN": -17.8, "LAK": -19.2, "HSE06": -18.6}, "η": {"r²SCAN": 0.75, "LAK": 0.74, "HSE06": 0.75}}], "other_atoms_within_4_Å": {"columns": "the atom (and its neighbours), its distance from the defect in Å, C_Q in MHz in the perfect film in r²SCAN, the same here in r²SCAN, LAK and HSE06, and η here in r²SCAN", "rows": ["O 146 (In2Ga2) 2.49 2.04 2.62 2.43 2.76 0.92", "Zn 65 (4 O) 2.50 25.2 -26.6 -27.0 -27.7 0.88", "O 143 (Ga2Zn) 2.56 3.95 -3.98 -3.79 -4.12 0.97", "O 88 (InGa2) 2.59 5.00 5.36 4.96 5.59 0.33", "O 112 (In2Ga) 2.62 5.28 5.21 4.76 5.54 0.44", "O 148 (Ga3) 2.69 5.99 5.30 4.97 5.49 0.27", "O 119 (Ga2Zn) 2.76 6.19 6.16 5.95 6.23 0.38", "O 114 (In2Ga) 2.80 4.46 4.42 4.01 4.73 0.65", "O 101 (InGa2) 3.01 4.54 4.31 4.03 4.47 0.70", "Ga 37 (5 O) 3.03 -14.4 -7.9 -7.9 -8.2 0.89", "In 6 (5 O) 3.39 -202 -212 -209 -223 0.46", "Ga 55 (5 O) 3.49 11.8 10.8 10.9 11.1 0.78", "O 83 (Ga3) 3.53 5.91 5.07 4.82 5.22 0.64", "O 124 (In2GaZn) 3.58 -3.52 -3.66 -3.49 -3.84 0.37", "O 121 (InGaZn2) 3.59 -3.53 -3.44 -3.26 -3.62 0.26", "O 98 (In2Ga2) 3.68 1.68 2.82 2.74 2.95 0.39", "Ga 54 (4 O) 3.74 13.4 -15.9 -15.9 -16.6 0.61", "Ga 13 (4 O) 3.77 24.0 25.3 25.4 26.5 0.35", "Ga 56 (4 O) 3.77 25.6 26.0 25.9 26.6 0.34", "Ga 15 (5 O, was 4 O) 3.82 -7.9 -10.6 -10.7 -10.9 0.98", "O 73 (Ga2Zn) 3.91 4.80 4.55 4.23 4.72 0.43", "Ga 29 (4 O) 3.92 14.1 13.6 13.7 14.4 0.69", "O 96 (In2Ga) 3.99 4.70 4.52 4.18 4.80 0.73"]}, "run_times": ["r²SCAN ground state, with core levels and field gradients, in VASP, 2 runs (174 atoms): 726 to 1,088 s each on 16 vCPUs (AMD EPYC, Intel Xeon).", "LAK ground state, with core levels and field gradients, in VASP (174 atoms): 645 s on 16 vCPUs (Intel Xeon).", "HSE06 ground state, with core levels and field gradients, in VASP (174 atoms): 3,174 s on 16 vCPUs (AMD EPYC)."]}